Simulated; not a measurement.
{"formula": "Y5Mg8Cu5", "space_group": "Pmma", "property": "relaxed structure and formation energy", "method": {"name": "r²SCAN", "program": "dft", "known_error": "On alloys and other crystals with few anions or none in our tests, it missed measured formation enthalpies by 0.05 eV per atom and volumes by 1.5% on average. Its competing phases and elements may have used one too. Put on one zero, their energies agreed within 0.13 meV per atom in nine of ten, but about one magnetic run in fifty ended in another state."}, "notes": ["A learned potential took the relaxation's first steps, and DFT finished it. No distortion of lower symmetry was looked for, except any that an order of spins or orbitals brings, so the crystal may be unstable against one.", "The hull is built from a list of measured and predicted phases of these elements, in the same method. Most of those were relaxed by a learned potential and then loosely by DFT, which in a few left the potential's cell as it was.", "In our tests the cohesive energies of 22 transition metals missed by 0.4 eV per atom on average, and a compound carries its elements' errors in proportion.", "The states at the Fermi level are averaged over about 0.1 eV.", "A label such as Y1 counts that element's sites, in the structure's order.", "The formation energy is relative to hcp Y (ferromagnetic in r²SCAN, unlike the real metal; the moments lower it by about 40 meV per atom), hcp Mg and fcc Cu.", "Our list of phases has no other structure of this formula, so none was compared."], "values": {"formation_energy_eV_per_atom": -0.181, "energy_above_hull_meV_per_atom": 1, "cohesive_energy_eV_per_atom": 3.17, "band_gap_eV": 0.0, "states_at_fermi_level_per_eV_per_atom": 0.76, "unenhanced_sommerfeld_coefficient_mJ_per_K2_per_mol_of_atoms": 1.8, "density_g_per_cm3": 4.09, "volume_Å3_per_atom": 21.59, "magnetic_order": "none", "dimensions_of_bonding": 3, "is_polar": false, "nearest_neighbours_Å": {"Mg–Cu": 2.67, "Y–Cu": 2.96}, "neighbours": {"Y1": "5 Cu (4 at 3.02 and 1 at 3.09 Å) and 6 Mg (2 at 3.22 and 4 at 3.34 Å)", "Y2": "4 Cu (2 at 2.96 and 2 at 2.98 Å) and 7 Mg at 3.24 to 3.53 Å", "Y3": "5 Cu (2 at 2.96, 2 at 2.99 and 1 at 3.08 Å) and 7 Mg (4 at 3.32, 2 at 3.34 and 1 at 3.46 Å)", "Mg1": "2 Cu at 2.84 Å, 6 Mg (4 at 3.04 and 2 at 3.40 Å) and 4 Y at 3.48 Å", "Mg2 and Mg5": "4 Cu at 2.67 to 2.92 Å, 2 Mg at 3.13 to 3.15 Å and 6 Y at 3.22 to 3.34 Å", "Mg3": "2 Cu at 2.70 Å (94° apart), 7 Mg at 3.04 to 3.23 Å and 2 Y at 3.46 and 3.53 Å", "Mg4": "2 Cu at 2.92 and 2.96 Å, 6 Mg at 3.08 to 3.51 Å and 4 Y (2 at 3.32 and 2 at 3.37 Å)", "Cu1": "6 Mg (2 at 2.67 and 4 at 2.69 Å) and 3 Y (2 at 3.08 and 1 at 3.09 Å)", "Cu2": "5 Mg at 2.70 to 2.92 Å and 4 Y (2 at 2.96 and 2 at 2.99 Å)", "Cu3": "3 Mg (1 at 2.87, 1 at 2.92 and 1 at 2.96 Å) and 6 Y (2 at 2.96, 2 at 2.98 and 2 at 3.02 Å)"}, "shortest_distances_of_other_pairs_Å": {"Y–Y": 3.84, "Cu–Cu": 3.96}, "lowest_mixture_of_other_formulas": [{"formula": "Y5Mg13Cu5", "space_group": "Cmcm", "share_of_atoms": 0.669, "formation_energy_eV_per_atom": -0.157, "structure_is_from": "the Materials Project"}, {"formula": "Y2MgCu2", "space_group": "P4/mbm", "share_of_atoms": 0.331, "formation_energy_eV_per_atom": -0.232, "structure_is_from": "the Materials Project"}], "energy_above_that_mixture_meV_per_atom": 1}, "structure": {"cell": {"a": 26.459, "b": 3.957, "c": 7.421}, "sites": [["Y", "2e", 0.25, 0, 0.1988], ["Y", "4i", 0.106, 0, 0.0747], ["Y", "4i", 0.1496, 0, 0.5726], ["Mg", "2b", 0, 0.5, 0], ["Mg", "2f", 0.25, 0.5, 0.5407], ["Mg", "4i", 0.0238, 0, 0.7004], ["Mg", "4j", 0.0606, 0.5, 0.4044], ["Mg", "4j", 0.1905, 0.5, 0.9044], ["Cu", "2e", 0.25, 0, 0.7819], ["Cu", "4j", 0.0888, 0.5, 0.7844], ["Cu", "4j", 0.167, 0.5, 0.2825]], "relaxed_in": "r²SCAN", "before_relaxation": {"source": "a calculated one from the Materials Project", "space_group": "Pmma", "cell": {"a": 26.391, "b": 4.006, "c": 7.418}, "sites": [["Y", "2e", 0.25, 0, 0.1986], ["Y", "4i", 0.1056, 0, 0.0759], ["Y", "4i", 0.15, 0, 0.573], ["Mg", "2b", 0, 0.5, 0], ["Mg", "2f", 0.25, 0.5, 0.5391], ["Mg", "4i", 0.0236, 0, 0.7002], ["Mg", "4j", 0.0613, 0.5, 0.4028], ["Mg", "4j", 0.19, 0.5, 0.9056], ["Cu", "2e", 0.25, 0, 0.7824], ["Cu", "4j", 0.0888, 0.5, 0.7837], ["Cu", "4j", 0.1671, 0.5, 0.2832]]}}, "notes_on_the_results": {"notes": ["The relaxed crystal is itself among the listed phases, one from the Materials Project, and the Materials Project or the COD lists a sample in its space group.", "No lower state came from starting with parallel or opposed spins. The first, coarse run had moments, which died in the relaxation."]}, "run_times": {"relaxation_and_ground_state": ["The learned potential PET-MAD, first guess at the structure, which DFT may not use (36 atoms): 18 s on 4 vCPUs (AMD EPYC).", "r²SCAN single point, 14 runs: from 24 s (36 atoms, 42 k-points, light settings) to 93 s (36 atoms, 112 k-points) on 16 vCPUs (AMD EPYC), summing to 14 min.", "r²SCAN relaxation, 2 runs (36 atoms, 56 k-points, spin-polarised, 4 steps): 1.8 to 4.6 min each on 16 vCPUs.", "r²SCAN single point with band energies (36 atoms, 56 k-points, bands at 82 k-points): 1.8 min on 16 vCPUs (Intel Xeon).", "Together these used 5.9 vCPU-hours."]}}